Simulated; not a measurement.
{"formula": "Sn3N4", "space_group": "Fd-3m", "property": "relaxed structure and ground state", "method": {"name": "PBE", "program": "dft", "in_general": "The crystal is relaxed with density functional theory in a plane-wave PAW code, using PBE, a GGA functional, with spin. DFT starts from a learned potential's guess (PET-MAD or PET-OMat) where that lies near the starting structure, and from the starting structure too where the guess goes far. A few collinear magnetic orders are tried wherever a moment survives, and the relaxation keeps the starting symmetry unless such an order lowers it. All this is at 0 K, for perfectly ordered crystals, without zero-point energy, spin–orbit coupling, a Hubbard U or long-range dispersion forces."}, "values": {"volume_Å3_per_atom": 13.63, "density_g_per_cm3": 7.18, "formation_energy_eV_per_atom": 0.255, "band_gap_eV": 0.22, "least_direct_gap_eV": 0.22, "magnetic_order": "none"}, "structure": {"origin_choice": 2, "cell": {"a": 9.138}, "sites": [["Sn", "8a", 0.125, 0.125, 0.125], ["Sn", "16d", 0.5, 0.5, 0.5], ["N", "32e", 0.2591, 0.2591, 0.2591]], "relaxed_in": "PBE", "starting_structure": "a calculated one from the Materials Project", "before_relaxation": {"space_group": "Fd-3m", "origin_choice": 2, "cell": {"a": 9.048}, "sites": [["Sn", "8a", 0.125, 0.125, 0.125], ["Sn", "16d", 0.5, 0.5, 0.5], ["N", "32e", 0.259, 0.259, 0.259]]}}, "notes_on_the_results": {"notes": ["Relaxed Sn₃N₄: space group Fd-3m, 14 atoms in the primitive cell, 13.63 Å³ per atom, 7.18 g/cm³", "Neighbours: Sn1 has 4 N at 2.12 Å [SnN₄ tetrahedron]. Sn2 has 6 N at 2.20 Å [SnN₆ octahedron, angles 86 to 94°]. N has 4 Sn (1 at 2.12 and 3 at 2.20 Å). The shortest Sn–Sn distance is 3.23 Å.", "Formation energy: 0.255 eV per atom, from grey Sn (space group Fd-3m) and N₂ molecules.", "Magnetism: no moments survive from a start with parallel spins.", "Band gap (PBE): 0.22 eV, direct, at Γ."]}, "run_times": {"this_calculation": ["PBE single point, 4 runs (14 atoms): from 3 s (4×4×4 k-mesh, spin-polarised, light settings) to 4 s (6×6×6 k-mesh) on 4 vCPUs (AMD EPYC), summing to 14 s.", "PBE relaxation (14 atoms, 5×5×5 k-mesh, 5 steps): 5 s on 4 vCPUs (AMD EPYC).", "PBE single point with band energies, 2 runs (14 atoms, 5×5×5 k-mesh): 3 s (bands at 2 k-points) and 5 s (bands at 47 k-points) on 4 vCPUs (AMD EPYC).", "Together these used 1.8 vCPU-minutes."]}}